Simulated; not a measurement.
{"formula": "C10H6Br2O", "space_group": "P2_12_12_1", "property": "electric field gradients and quadrupole couplings", "method": {"name": "r²SCAN+rVV10", "program": "dft", "known_error": "In our tests on 74 crystals, 83 quadrupole couplings of various elements lay typically 10% from the measured ones, and within 25% four times in five, though small ones can be far off."}, "notes": ["The gradients are for atoms at rest. Vzz is the tensor's principal value of largest size. A coupling is the size of eQVzz/h, for the isotope's tabulated quadrupole moment Q (Stone, IAEA, INDC(NDS)-0833, 2021). A site's number counts its element's sites in the structure's order.", "Our tests had no ²H. Where water or a CH₃, NH₃ or NH₄ group turns, a measured coupling is an average, and can be far smaller.", "The remaining notes are on the crystal's structure and ground state.", "In a crystal of molecules, the gap in r²SCAN+rVV10 was typically 35 to 45% narrower than by G₀W₀ in our tests."], "caution": "Some of these results are doubtful; see the notes after them.", "values": {"sites": {"C1": {"Vzz_1e21_V_per_m2": 2.26, "asymmetry": 0.42}, "C2": {"Vzz_1e21_V_per_m2": 2.9, "asymmetry": 0.3}, "C3": {"Vzz_1e21_V_per_m2": 1.94, "asymmetry": 0.4}, "C4": {"Vzz_1e21_V_per_m2": 3.02, "asymmetry": 0.96}, "C5": {"Vzz_1e21_V_per_m2": 3.29, "asymmetry": 0.55}, "C6": {"Vzz_1e21_V_per_m2": 3.2, "asymmetry": 0.11}, "C7": {"Vzz_1e21_V_per_m2": 2.75, "asymmetry": 0.35}, "C8": {"Vzz_1e21_V_per_m2": 3.01, "asymmetry": 0.15}, "C9": {"Vzz_1e21_V_per_m2": -2.96, "asymmetry": 0.36}, "C10": {"Vzz_1e21_V_per_m2": 2.12, "asymmetry": 0.36}, "H1": {"Vzz_1e21_V_per_m2": 2.87, "asymmetry": 0.06, "isotope": "2H", "quadrupole_coupling_size_MHz": 0.198, "highest_NQR_line_MHz": 0.152}, "H2": {"Vzz_1e21_V_per_m2": 3.61, "asymmetry": 0.12, "isotope": "2H", "quadrupole_coupling_size_MHz": 0.25, "highest_NQR_line_MHz": 0.195}, "H3": {"Vzz_1e21_V_per_m2": 2.86, "asymmetry": 0.06, "isotope": "2H", "quadrupole_coupling_size_MHz": 0.197, "highest_NQR_line_MHz": 0.151}, "H4": {"Vzz_1e21_V_per_m2": 2.86, "asymmetry": 0.07, "isotope": "2H", "quadrupole_coupling_size_MHz": 0.198, "highest_NQR_line_MHz": 0.152}, "H5": {"Vzz_1e21_V_per_m2": 2.89, "asymmetry": 0.05, "isotope": "2H", "quadrupole_coupling_size_MHz": 0.2, "highest_NQR_line_MHz": 0.152}, "H6": {"Vzz_1e21_V_per_m2": 2.86, "asymmetry": 0.07, "isotope": "2H", "quadrupole_coupling_size_MHz": 0.197, "highest_NQR_line_MHz": 0.152}, "O": {"Vzz_1e21_V_per_m2": 15.2, "asymmetry": 0.74, "isotope": "17O", "quadrupole_coupling_size_MHz": 9.39, "highest_NQR_line_MHz": 2.59}, "Br1": {"Vzz_1e21_V_per_m2": 74.2, "asymmetry": 0.05, "Vzz_axis": "towards a neighbouring C", "isotope": "79Br", "quadrupole_coupling_size_MHz": 554, "highest_NQR_line_MHz": 277}, "Br2": {"Vzz_1e21_V_per_m2": 74.2, "asymmetry": 0.08, "Vzz_axis": "towards a neighbouring C", "isotope": "79Br", "quadrupole_coupling_size_MHz": 554, "highest_NQR_line_MHz": 277}}}, "structure": {"cell": {"a": 3.984, "b": 14.329, "c": 15.769}, "sites": [["C", "4a", 0.035, 0.0496, 0.4551], ["C", "4a", 0.0332, 0.959, 0.5872], ["C", "4a", 0.0602, 0.4675, -0.0011], ["C", "4a", 0.0561, 0.5546, 0.1316], ["C", "4a", 0.1715, 0.5938, 0.6243], ["C", "4a", 0.2023, 0.8896, 0.0821], ["C", "4a", 0.2138, 0.1203, 0.4981], ["C", "4a", 0.21, 0.0289, 0.6265], ["C", "4a", 0.2448, 0.3957, 0.0402], ["C", "4a", 0.2342, 0.4853, 0.1708], ["H", "4a", 0.0369, 0.3965, 0.8784], ["H", "4a", 0.0189, 0.7209, 0.5243], ["H", "4a", 0.064, 0.8348, 0.1141], ["H", "4a", 0.2006, 0.5097, 0.7372], ["H", "4a", 0.2158, 0.9788, 0.1922], ["H", "4a", 0.2132, 0.8176, 0.9635], ["O", "4a", 0.1752, 0.6805, 0.4937], ["Br", "4a", 0.0574, 0.1911, 0.8185], ["Br", "4a", 0.0851, 0.1569, 0.3005]], "relaxed_in": "r²SCAN+rVV10", "starting_structure": "a measured one from the Crystallography Open Database"}, "ground_state": {"method": "r²SCAN+rVV10", "program": "dft", "energy_above_hull_meV_per_atom": 211, "magnetic_order": "none"}, "notes_on_the_results": {"notes": ["By Löwdin's projections, Br1's p orbital along the axis of Vzz holds 1.20 electrons, and the two across it 1.93 each on average; Br2's p orbital along the axis of Vzz holds 1.20 electrons, and the two across it 1.94 each on average. These counts move charge from anions to cations, so they compare only between sites with like neighbours, and to about 0.03 electron. In our tests such counts followed large changes of a gradient, but not always those of about 10%.", "Where the asymmetry is near 1, Vzz's sign and axis say little.", "The remaining notes are on the crystal's structure and ground state.", "Its volume ends 6% smaller than in the measured structure from which it began. The calculation leaves out thermal and zero-point expansion."]}, "run_times": {"this_property": ["r²SCAN+rVV10 single point with electric field gradients (76 atoms, 60 k-points): 56 s on 16 vCPUs (Intel Xeon).", "r²SCAN+rVV10 single point (76 atoms, 60 k-points): 1.9 min on 16 vCPUs (Intel Xeon).", "Together these used 45 vCPU-minutes."]}}